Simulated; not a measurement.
{"property": "XPS core-level shifts at a defect", "host": "β-Si₃N₄", "formula": "Si3N4", "space_group": "P6_3/m", "defect": "Os on a site of Si", "symbol": "Os_Si(0)", "charge": 0, "series": ["Core-level shifts of the host's atoms around a guest on a site of Si in β-Si₃N₄"], "method": "Every value is calculated by DFT, and not measured, in the plane-wave PAW program VASP 6.6.1. The cell has 168 sites, on a lattice from r²SCAN in our DFT code, with one mean-value k-point, a cutoff of 410 eV and the PAW files N, Os_pv and Si_GW. The start is the lowest state of this charge in an earlier search of many sites, shapes and spins, in r²SCAN and HSE06. Its relaxation is in the meta-GGA r²SCAN, as a closed shell. That state's bonds, charges and core levels are used to choose at most three atoms, within 5.5 Å of the defect. On that structure, r²SCAN, the screened hybrid HSE06 and the GGA PBEsol give each one's binding energy as the difference of two total energies (ΔSCF), without and with a whole core hole. Its electron leaves the cell, the valence electrons relax, and the atoms and the other core electrons are held. The hole has no spin, and there is no spin–orbit coupling. Such an energy holds a constant of the PAW file, so only its shift is given, from a reference in the same supercell. Our own code aligns each cell with the perfect one by its far atoms' core levels, and takes out the potential of a charged defect's images, as Kumagai and Oba's point charges (Phys. Rev. B 89, 195205) in the crystal's calculated static permittivity. Bader charges are from critic2, with the smooth valence density summed in the whole density's basins, so they can differ from all-electron ones. The warm-ups start from neutral atoms' density, which in a charged cell draws a harmless warning from VASP's mixer (BRMIX).", "definitions": "A positive shift is to a higher binding energy. It's that between two peaks of one sample, with one Fermi level, in the limit of few defects. A defect that moves the Fermi level also moves all the peaks together, which isn't counted. A charged defect's own potential is counted, with no screening by free carriers or by a nearby defect of the other sign. The initial-state part is from the Kohn–Sham core level in the ground state, and the screening part is the rest, which is negative where the electrons screen the hole better than at the reference. The final state is the one that an SCF with a closed shell reached, and there are no satellites, widths or intensities. Few atoms lie beside a dilute defect, so a shift doesn't show that its peak could be seen. A small v is a vacancy.", "lab_check": "This method missed its lab check, whose mark was a mean miss of 25%. On 36 shifts of a host's atom with one or two known bonds changed, r²SCAN's mean miss was 0.63 eV, or 56% of the measured shifts' mean size (59% in HSE06 and 52% in PBEsol). Of the 34 that were measured at 0.3 eV or more, it gave 33 the right sign and 1 almost no shift, but it gave the smaller shift of Si–H in silicon the wrong sign. All are lines of O, C, Si, Ge or As, so no metal's line was checked, and none was measured at a lone defect in a bulk crystal. They are of the same bond at a surface, at an interface or in a film, where its strain, screening and charge differ. Our shift was too large in 13 of the 14 where our defect was charged (mostly O–H), and too small in 15 of the 22 where it was neutral. On 6 shifts between two forms of a guest, mostly in heavily doped or implanted samples, r²SCAN's mean miss was 2.55 eV (89%), with every sign right. Most of that miss is from two shifts in SiO₂ between forms of opposite charge, which it made about 2.5 times too large.", "known_error": "In our tests in r²SCAN, a cell about twice as large moved 35 shifts at 16 charged defects by a mean 0.02 eV (1.5% of their mean size) and at most 0.08, and 12 shifts at 6 neutral ones by a mean 0.04 eV (6%) and at most 0.15, at a deep defect in silicon. A cutoff of 600 eV with harder PAW files for the light elements moved 20 shifts by a mean 0.01 eV (0.7%). Like atoms' core levels in the perfect cells differ by up to 0.04 eV, and mostly by under 0.01, so a shift of under 0.1 eV means little. Searching 47 defects again, with three times the random moves, found a state that was over 0.1 eV lower at 5 of their 154 stable charges (3%), all in oxides.", "notes": ["Os's own line isn't given, as this defect is the reference for Os's other forms in this crystal.", "In our tests on a few gas molecules, the frozen core of this PAW file for Si made Si 2p shifts about 10% larger than all-electron ΔSCF's in PySCF with bonds to F or Cl, and about 20% with bonds to O."], "lines": [{"line": "N 1s", "atom": "N2", "which": "the N whose bonds the defect changes most, or one of several such, which is on or near a site of its own, 1.9 Å from the nearest part of the defect", "neighbours_in_r²SCAN": "2 Si at 1.71 to 1.73 Å and 1 Os at 1.86 Å", "Bader_charge_in_r²SCAN_e": -1.83, "against": "the line of N on the same kind of site in the perfect crystal", "shift_eV": {"r²SCAN": 0.19, "HSE06": 0.23, "PBEsol": 0.26}, "shift_from_the_mean_line_of_all_its_sites_eV": {"r²SCAN": -0.11, "HSE06": -0.07, "PBEsol": -0.03}, "agreement_between_methods": "The three methods agree on the sign. They span 0.07 eV, or 31% of their mean size.", "parts_in_r²SCAN_eV": {"initial_state": 0.79, "screening": -0.6}, "alignment_and_images_included_in_r²SCAN_eV": 0.01, "reference_sites_in_r²SCAN": [{"share": 0.75, "neighbours": "3 Si at 1.73 to 1.74 Å", "Bader_charge_e": -2.31, "shift_from_the_mean_eV": 0.1}, {"is_this_atom's": true, "share": 0.25, "neighbours": "3 Si at 1.73 Å", "Bader_charge_e": -2.31, "shift_from_the_mean_eV": -0.3}]}, {"line": "Si 2p", "atom": "Si9", "which": "of the Si at and around the defect, the one with the largest initial-state shift, which is on or near a site of its own, 3.0 Å from the nearest part of the defect", "neighbours_in_r²SCAN": "4 N at 1.69 to 1.75 Å", "Bader_charge_in_r²SCAN_e": 3.09, "against": "the line of Si in the perfect crystal", "shift_eV": {"r²SCAN": -0.36, "HSE06": -0.34, "PBEsol": -0.36}, "agreement_between_methods": "The three methods agree on the sign. They span 0.02 eV, or 6% of their mean size.", "parts_in_r²SCAN_eV": {"initial_state": -0.28, "screening": -0.08}, "alignment_and_images_included_in_r²SCAN_eV": 0.01, "reference_sites_in_r²SCAN": [{"neighbours": "4 N at 1.73 to 1.74 Å", "Bader_charge_e": 3.08}]}, {"line": "Si 2p", "atom": "Si18", "which": "of the Si at and around the defect, the one with the largest positive initial-state shift, which is on or near a site of its own, 3.6 Å from the nearest part of the defect", "neighbours_in_r²SCAN": "4 N at 1.71 to 1.78 Å", "Bader_charge_in_r²SCAN_e": 3.08, "against": "the line of Si in the perfect crystal", "shift_eV": {"r²SCAN": 0.21, "HSE06": 0.23, "PBEsol": 0.19}, "agreement_between_methods": "The three methods agree on the sign. They span 0.04 eV, or 19% of their mean size.", "parts_in_r²SCAN_eV": {"initial_state": 0.24, "screening": -0.03}, "alignment_and_images_included_in_r²SCAN_eV": 0.01, "reference_sites_in_r²SCAN": [{"neighbours": "4 N at 1.73 to 1.74 Å", "Bader_charge_e": 3.08}]}], "structure_in_r²SCAN": {"shape": "One Os lies 0.33 Å from a 4-fold site of Si, with 4 N at 1.86 to 2.03 Å.", "largest_force_eV_per_Å": 0.03, "triplet_above_the_closed_shell_at_this_structure_and_k_point_eV": 1.05, "nearest_and_most_shifted_atoms": {"columns": "atom, x, y and z (Å from the defect's middle), Bader charge (e), and initial-state shift (eV; N 1s and Si 2p) from its own site in the perfect crystal, or for one of the defect's own atoms from its reference", "rows": ["Os1 0.000 0.000 0.000 +1.44 –", "N2 1.301 -1.326 -0.001 -1.83 +0.79", "N3 -0.433 0.922 -1.663 -1.95 -0.11", "N4 -0.433 0.923 1.663 -1.95 -0.11", "N5 -1.678 -1.136 0.001 -1.95 +0.08", "N6 2.306 1.181 0.000 -2.25 +0.93", "Si7 2.801 -0.511 -0.001 +3.08 +0.12", "Si8 -0.343 -0.129 2.983 +3.09 -0.28", "Si9 -0.343 -0.130 -2.983 +3.09 -0.28", "Si10 -0.518 2.610 -1.486 +3.08 -0.20", "Si11 -0.518 2.611 1.487 +3.08 -0.20", "Si12 0.897 -3.005 0.002 +3.09 -0.01", "N13 1.071 -1.157 2.891 -2.31 +0.17", "N14 1.072 -1.157 -2.894 -2.31 +0.17", "Si15 -2.481 -1.630 -1.446 +3.08 -0.20", "Si16 -2.481 -1.631 1.447 +3.08 -0.20", "Si17 2.420 2.185 -1.466 +3.08 +0.24", "Si18 2.420 2.186 1.465 +3.08 +0.24"]}, "primitive_cell_Å": ["0.0000 0.0000 -2.9061", "3.8027 -6.5865 0.0000", "-7.6055 0.0000 0.0000"], "supercell_matrix": [[0, 2, 1], [0, 1, -1], [-4, -1, 0]], "nearest_image_Å": 13.2}, "run_times": ["r²SCAN relaxation in VASP, with core levels and a triplet's single point (168 atoms): 935 s on 16 vCPUs (AMD EPYC).", "r²SCAN relaxation of the perfect cell in VASP, with core levels and Bader charges (168 atoms): 447 s on 16 vCPUs (AMD EPYC).", "r²SCAN single point in VASP, and its Bader charges in critic2, 2 runs (168 atoms): 251 to 265 s each on 16 vCPUs (AMD EPYC, Intel Xeon).", "r²SCAN single points without a core hole and with each, in VASP, from a semilocal warm-up, 3 runs (168 atoms): 382 to 1,706 s each on 16 vCPUs (AMD EPYC).", "HSE06 single point without a core hole, in VASP, from a semilocal warm-up, 2 runs (168 atoms): 684 to 4,523 s each on 16 vCPUs (AMD EPYC, Intel Xeon).", "HSE06 single point with a core hole, in VASP, from a semilocal warm-up, 6 runs (168 atoms): 758 to 1,748 s each on 16 vCPUs (AMD EPYC, Intel Xeon).", "PBEsol single points without a core hole and with each, in VASP, from a semilocal warm-up, 3 runs (168 atoms): 148 to 538 s each on 16 vCPUs (Intel Xeon).", "PBEsol single point without a core hole, in VASP, from a semilocal warm-up (168 atoms): 168 s on 16 vCPUs (AMD EPYC)."]}